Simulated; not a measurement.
{"molecule": "SnO(OH)2", "what": "The cross section and rate for the ionisation of dihydroxooxotin by electrons, with its polarisability, in the gas", "formula": "H2O3Sn", "ligands": {"OH": "hydroxo"}, "about": "Each species is calculated as one molecule in vacuum, in its lowest form found. Molecules are chosen to fill series, and some have never been made.", "series": ["The ions of MO(OH)2, in the gas", "The ions of Sn(O)X2, in the gas", "The ions of SnO(OH)ₙ, in the gas"], "method": {"structure": "The lowest form found of the neutral, a singlet, from starts that the learned potential OrbMol-v2 proposed. It was relaxed in ωB97X-D3(BJ), in PySCF.", "cross_section": "The binary-encounter-Bethe (BEB) model of Kim and Rudd (Phys. Rev. A 50, 3954), a formula with no fitted constant, on the binding and kinetic energies of Hartree–Fock orbitals from PySCF 2.15.1. Those are in def2-TZVP. The level with the largest share (97%) of the orbital that ωB97X-D3(BJ)'s ion lacks is moved to ωB97M-V's vertical ionisation energy, as is any that lies above that, and the others keep Hartree–Fock's energies, which are often too deep. The rates depend strongly on those levels, so they're rougher than the peak. It's the total over all the ions that a collision gives, but leaves out excitation followed by autoionisation. Orbitals of like energies are listed together. Atoms beyond Ne have that basis uncontracted, and SBKJC core potentials, after Huo and Kim (Chem. Phys. Lett. 319, 576). Ionisation from those cores is left out.", "on_G₀W₀'s_levels": "The same sum, on ωB97X-D3(BJ)'s orbitals in that basis, with their binding energies from PySCF's G₀W₀ (density-fitted, by analytic continuation), and with no level moved. Each estimates a band of the photoelectron spectrum, without spin–orbit coupling, though beyond about 20 eV a real band often breaks up into satellites. Levels that DFT puts deeper than 40 eV only keep DFT's energies, and are marked so. A level's make-up is Löwdin's, in the free atoms' orbitals.", "dipole_and_polarisability": "ωB97M-V without its VV10 term, in PySCF, with all electrons in x2c-TZVPPall and diffuse functions. The polarisability is the electronic part alone, from the dipole in small static fields."}, "checks_against_measurements": ["On 13 measured peak cross sections of main-group molecules (etchants, CO2 and halides of Si, Ga, Ge and Sn), BEB on Hartree–Fock's levels is off by a mean of 1.54 Å² (20.6%), and it misses the limits that were set beforehand (20% in values, 50% in their differences, and 85% of those with the right sign). Its mean signed error is -9.8%, and its largest is 3.71 Å². Its differences between related molecules are 38% off, and 10 of the 11 that are clearly not zero have the right sign. On those 13, BEB on G₀W₀'s levels is off by 22.7%, and misses the limits too. On 7 more (alcohols, oxides of nitrogen and C2H2), which are too few to judge, the two are off by 12.5% and 20.6%, or 16.1% and 19.5% with a rough value for SiMe4.", "The rates, and the cross sections away from the peak, aren't checked.", "On 240 measured photoelectron bands up to 20 eV, of 50 small closed-shell molecules with no metal (matched in order), G₀W₀ is off by a mean of 0.24 eV (1.6%) and at most 1.0 eV, which passes the limit of 3% that was set beforehand. On 58 measured first bands of closed shells, many with heavy atoms, G₀W₀ is off by a mean of 0.15 eV (1.3%) and at most 0.5 eV, which passes the limit of 3% that was set beforehand. Radicals' aren't checked.", "On 16 measured polarisabilities (of hydrides, halides, three metallocenes and OsO4), ωB97M-V is off by a mean of 0.31 Å³ (3.6%), which passes the limit of 6% that was set beforehand, as do its trends. It had no case like this one, so this counts as unchecked."], "vertical_ionisation_energy_eV": {"ωB97M-V": 10.04, "PBE0-D3(BJ)": 9.94, "r²SCAN-D4": 9.96, "B2GP-PLYP-D3(BJ)": 10.24, "CCSD(T)": 10.27}, "Hartree–Fock_orbitals_[binding_eV,kinetic_eV,electrons]": [[11.9, 53.9, 2], [12.0, 57.8, 2, "moved to the ionisation energy"], [12.8, 51.3, 2], [14.4, 59.5, 2], [15.0, 54.9, 4], [16.3, 53.6, 2], [18.9, 50.4, 2], [19.9, 43.3, 2], [32.5, 74.4, 2], [36.5, 71.8, 4], [559.7, 794.6, 6]], "BEB_cross_section_Å²": {"12 eV": 0.183, "15 eV": 0.792, "20 eV": 2.38, "30 eV": 4.95, "50 eV": 7.32, "70 eV": 8.08, "100 eV": 8.17, "200 eV": 6.87, "500 eV": 4.23, "1000 eV": 2.61}, "its_peak": {"eV": 88, "Å²": 8.22}, "BEB_rate_coefficient_for_Maxwellian_electrons_m³_per_s": {"kT = 2 eV": {"value": 1.3e-16, "with_the_methods'_highest_and_lowest_ionisation_energies": [1.2e-16, 1.4e-16]}, "kT = 3 eV": {"value": 1.2e-15, "with_the_methods'_highest_and_lowest_ionisation_energies": [1.1e-15, 1.2e-15]}, "kT = 5 eV": {"value": 8.6e-15, "with_the_methods'_highest_and_lowest_ionisation_energies": [8.3e-15, 8.7e-15]}, "kT = 10 eV": {"value": 4.9e-14, "with_the_methods'_highest_and_lowest_ionisation_energies": [4.8e-14, 4.9e-14]}}, "on_G₀W₀'s_levels": {"G₀W₀_levels_[binding_eV,kinetic_eV,electrons,make-up]": [[10.5, 56.8, 4, "94% O 2p"], [12.1, 56.4, 2, "85% O 2p"], [12.7, 60.7, 2, "99% O 2p"], [13.4, 51.7, 2, "86% O 2p"], [13.5, 58.1, 2, "91% O 2p"], [14.7, 54.6, 2, "73% O 2p"], [17.5, 51.8, 2, "73% O 2p"], [18.5, 42.9, 2, "65% O 2p"], [27.1, 74.7, 2, "82% O 2s"], [31.4, 72.1, 4, "74% O 2s"], [523.2, 793.9, 6, "100% O 1s", "DFT's"]], "BEB_cross_section_Å²": {"12 eV": 0.254, "15 eV": 1.2, "20 eV": 3.12, "30 eV": 5.92, "50 eV": 8.49, "70 eV": 9.24, "100 eV": 9.26, "200 eV": 7.7, "500 eV": 4.7, "1000 eV": 2.89}, "its_peak": {"eV": 84, "Å²": 9.34}, "BEB_rate_coefficient_for_Maxwellian_electrons_m³_per_s": {"kT = 2 eV": 1.8e-16, "kT = 3 eV": 1.6e-15, "kT = 5 eV": 1.1e-14, "kT = 10 eV": 6e-14}, "agreement": "Its first level, at 10.39 eV, is 4% above ωB97M-V's vertical ionisation energy. Its peak is 14% above that on Hartree–Fock's levels, and its rate at kT = 3 eV is 34% above theirs."}, "in_ωB97M-V": {"dipole_moment_D": 3.53, "mean_polarisability_Å³": 7.3}, "atoms_in_ωB97X-D3(BJ)_Å": "Sn 0.000 0.000 0.000; O 0.501 1.133 -1.326; O 0.779 -0.249 1.768; H 1.537 0.316 1.948; O -1.414 -1.307 0.141; H -1.398 -1.745 1.000", "run_times": ["ωB97X-D3(BJ) relaxations of a neutral species, with its vibrations, and its single points in four functionals and with spin–orbit coupling, and its ions at that structure, its Hartree–Fock orbitals and its dipole in small fields, in PySCF (6 atoms): 500 s on 4 vCPUs (AMD EPYC).", "ωB97X-D3(BJ) single points of a neutral and its cation, with the neutral's Hartree–Fock orbitals and G0W0 levels, in PySCF (6 atoms): 43 s on 4 vCPUs (Intel Xeon)."]}